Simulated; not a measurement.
{"formula": "Y6PaO12", "space_group": "R-3", "property": "plasma frequency and Fermi velocity", "method": {"name": "r²SCAN", "program": "The DFT code and BoltzTraP2 26.3.1", "known_error": "In our tests on 28 metals, its plasma frequencies missed the measured ones by 13% in the median and were mostly too high, most of all in the magnets Fe and FeSn, at 1.7 and 2.6 times the measured."}, "notes": ["BoltzTraP2 interpolated the bands from 426 irreducible k-points. The sums over the Fermi surface are at 300 K, without spin–orbit coupling. The plasma frequency is Drude's, unscreened. All electrons are taken to have one mean free path λ, which isn't calculated. Correlations that make electrons heavier are left out.", "In reality an actinide's 5f bands are much changed by spin–orbit coupling and by correlation, which are left out, so these figures are only a rough guide wherever those bands reach the Fermi level.", "These are the figures of the magnetic order that is given, and can change much with that order.", "The remaining notes are on the crystal's structure and ground state.", "Few compounds of Pa have been made, so a missing competing phase is likelier than usual.", "Without a U, r²SCAN can turn an insulating oxide or halide with moments into a metal.", "r²SCAN can give a metal moments that are too large, or that the real one lacks, and can choose the wrong order."], "structure": {"cell": {"a": 10.018, "c": 9.326}, "sites": [["Y", "18f", 0.0423, 0.2544, 0.6463], ["Pa", "3a", 0, 0, 0], ["O", "18f", 0.0332, 0.2188, 0.3969], ["O", "18f", 0.0368, 0.2054, 0.8886]], "relaxed_in": "r²SCAN", "starting_structure": "a calculated one from the Alexandria database"}, "values": {"plasma_frequency_eV": 0.7, "rms_fermi_velocity_1e5_m_per_s": 0.64, "resistivity_times_mean_free_path_1e-16_ohm_m2": 71.0, "lowest_plasma_frequency_eV": 0.65, "highest_plasma_frequency_eV": 0.72, "resistivity_times_mean_free_path_along_best_axis_1e-16_ohm_m2": 66.5, "resistivity_times_mean_free_path_along_worst_axis_1e-16_ohm_m2": 82.1, "spin_polarisation_of_current_percent": -99}, "ground_state": {"method": "r²SCAN", "program": "dft", "energy_above_hull_meV_per_atom": 51, "magnetic_order": "ferromagnetic"}, "notes_on_the_results": {"notes": ["The plasma frequency is 0.72 eV in the ab plane and 0.65 along c, with a root mean square of 0.70.", "The resistivity times λ is 66.5 × 10⁻¹⁶ Ω m² in the ab plane and 82.1 along c, with a harmonic mean of 71.0.", "The mean plasma frequency is 0.04 eV for the majority spin and 0.69 eV for the minority spin, which add in squares. In these sums the two spins have 0.00 and 0.65 states per eV and atom. With one relaxation time, the current's spin polarisation is 99%, in favour of the minority spin.", "The remaining notes are on the crystal's structure and ground state.", "The ground state's Fermi level lies about 0.1 eV below a gap of about 3.7 eV, with 1 hole between them for every 19 atoms."]}, "run_times": {"this_property": ["r²SCAN single point with band energies, 5 runs (19 atoms, 325 k-points, spin-polarised): from 25 s (bands at 60 k-points) to 98 s (bands at 426 k-points) on 16 vCPUs (Intel Xeon), summing to 5.0 min.", "BoltzTraP2, band interpolation and Boltzmann transport, 3 runs (19 atoms, 12 bands): from 5 s (60 irreducible k-points) to 6 s (426 irreducible k-points) on 4 vCPUs (AMD EPYC), summing to 17 s.", "Together these used 81 vCPU-minutes."]}}